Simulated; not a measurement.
{"formula": "Li4Mn3Sn5O16", "space_group": "Cm", "property": "magnetic ordering temperature, exchange couplings and magnons", "method": {"name": "r²SCAN+U (U = 1.7 eV on Mn) fit to collinear orders' energies, with a classical Monte Carlo", "program": "The DFT code and UppASD 6.0.2", "known_error": "On oxides and fluorides with a U it was mostly too low, and came within a quarter of the measured ordering temperature for 7 of 9 in our first test but only 1 of 11 in a second, where it gave 0.1 to 2 times the measured one, and it was far too high for a ferromagnetic iodide."}, "notes": ["These values belong to the calculated collinear order, which may well not be the real one, and another order would have others.", "The couplings are from the energies of collinear orders, with the relaxed crystal held. 24 runs were made, in cells of up to 56 atoms. The k-meshes have 30 to 64 points.", "The model leaves out anisotropy, which can hold a collinear order against a small gain.", "The Curie–Weiss temperature is much rougher than an ordering temperature, and can have the wrong sign where couplings compete.", "A coupling's neighbours are the number of such pairs that an atom of its first site has, on average.", "With a U the couplings and magnons may still be too strong. Classical spins order too low, which can hide that in the temperature.", "An element's sites are numbered as they come in the structure.", "The values leave out spin–orbit coupling.", "The remaining notes are on the crystal's structure and ground state.", "In our tests on oxides, the gap in r²SCAN with a U missed measured ones by 0.5 eV on average, and was about as often too wide as too narrow.", "r²SCAN+U can choose the wrong magnetic order, or give one to a crystal that really has none."], "caution": "Some of these results are doubtful; see the notes after them.", "structure": {"cell": {"a": 10.792, "b": 6.019, "c": 9.814, "beta": 91.99}, "sites": [["Li", "2a", 0, 0, 0], ["Li", "2a", 0.0196, 0, 0.5092], ["Li", "2a", 0.3382, 0, 0.5972], ["Li", "2a", 0.6698, 0, 0.0917], ["Mn", "2a", 0.1689, 0, 0.2788], ["Mn", "4b", 0.0855, 0.2543, 0.7829], ["Sn", "2a", 0.3275, 0, 0.0017], ["Sn", "2a", 0.6656, 0, 0.5073], ["Sn", "2a", 0.8311, 0, 0.7774], ["Sn", "4b", 0.4142, 0.2466, 0.2809], ["O", "2a", 0.0044, 0, 0.6922], ["O", "2a", 0.1556, 0, 0.8944], ["O", "2a", 0.341, 0, 0.3946], ["O", "2a", 0.4831, 0, 0.1521], ["O", "2a", 0.5256, 0, 0.664], ["O", "2a", 0.6641, 0, 0.8823], ["O", "2a", 0.8368, 0, 0.3978], ["O", "2a", 0.9937, 0, 0.1822], ["O", "4b", 0.0764, 0.2494, 0.4035], ["O", "4b", 0.2472, 0.2747, 0.6456], ["O", "4b", 0.2639, 0.23, 0.1447], ["O", "4b", 0.4115, 0.2552, 0.8989]], "relaxed_in": "r²SCAN+U (U = 1.7 eV on Mn)", "starting_structure": "a calculated one from the Materials Project"}, "values": {"curie_temperature_K": null, "mean_field_temperature_K": null, "curie_weiss_temperature_K": -56, "model_keeps_the_order": false, "magnon_bandwidth_meV": null, "mean_spins_with_what_they_induce_μB": {"Mn1": 5.0, "Mn2": 4.0}, "chief_couplings": [{"pair": "Mn2–Mn2", "distance_Å": 2.96, "neighbours": 1, "spins": "opposed", "J_meV": -18.6}, {"pair": "Mn2–Mn2", "distance_Å": 3.06, "neighbours": 1, "spins": "opposed", "J_meV": -12.2}, {"pair": "Mn2–Mn2", "distance_Å": 6.02, "neighbours": 2, "spins": "parallel", "J_meV": -0.21}, {"pair": "Mn2–Mn2", "distance_Å": 6.18, "neighbours": 2, "spins": "parallel", "J_meV": 0.9}, {"pair": "Mn2–Mn2", "distance_Å": 6.18, "neighbours": 2, "spins": "parallel", "J_meV": 0.31}, {"pair": "Mn1–Mn2", "distance_Å": 5.15, "neighbours": 2, "spins": "half opposed", "J_meV": 0.17}, {"pair": "Mn1–Mn2", "distance_Å": 5.29, "neighbours": 2, "spins": "half opposed", "J_meV": 0.18}, {"pair": "Mn1–Mn2", "distance_Å": 6.66, "neighbours": 2, "spins": "half opposed", "J_meV": 0.44}, {"pair": "Mn1–Mn2", "distance_Å": 6.73, "neighbours": 2, "spins": "half opposed", "J_meV": 0.39}, {"pair": "Mn1–Mn2", "distance_Å": 6.76, "neighbours": 2, "spins": "half opposed", "J_meV": 2.1}, {"pair": "Mn1–Mn2", "distance_Å": 6.9, "neighbours": 2, "spins": "half opposed", "J_meV": -0.7}, {"pair": "Mn1–Mn1", "distance_Å": 6.02, "neighbours": 2, "spins": "parallel", "J_meV": -0.7}, {"pair": "Mn1–Mn1", "distance_Å": 6.18, "neighbours": 4, "spins": "parallel", "J_meV": -0.7}]}, "ground_state": {"method": "r²SCAN+U", "program": "dft", "energy_above_hull_meV_per_atom": 26, "magnetic_order": "ferrimagnetic", "kind_of_order_is_decided_in_this_method": false}, "notes_on_the_results": {"notes": ["They are fitted to E = −Σ J e·e over pairs of unit vectors, so a positive J favours parallel spins. There are 14 couplings, out to 6.9 Å, which take in those of longer bonds. Of the couplings, 1 is too small to tell from none, and taken as none. The fit misses the energies by 0.03 meV per spin, where those energies span 24 meV per spin. One of the orders lies 0.91 meV per spin below the calculated order.", "All of one atom's couplings add up to: Mn1 −4.23, Mn2 +32.9 meV. In such a sum each counts as positive where it favours this order. In the model, parallel spins lie 19 meV per spin above this order, with the structure held.", "Cooled in UppASD, the model ends in a spiral or canted state, 1.2 meV per spin below this order. That gain is 10.2% of the cooled state's energy. In that state the Mn1–Mn1 pairs at 6.18 Å that are parallel in this order have a mean cosine of −0.58, and the Mn1–Mn2 pairs at 6.76 Å that are opposed in this order have a mean cosine of +0.15.", "In a classical Monte Carlo (UppASD) the cooled state orders at 22 K, against 127 K in mean field. Since that state isn't the collinear order that was calculated, neither of its temperatures is given as a value. In a ferrimagnet the Curie–Weiss temperature describes only the susceptibility far above the transition, and says little about the transition itself.", "With the same couplings, quantum spins that all had one S would have mean-field and Curie–Weiss temperatures (S + 1)/S times as large as these classical ones. But the model's moments differ in size, and if the real spins do too, no such factor holds.", "The remaining notes are on the crystal's structure and ground state.", "The magnetic order is undecided, since the lowest states are too close to rank with confidence.", "The gap depends on the order: in r²SCAN+U and on the same k-points, another state, with opposed spins and no net moment, has a gap that is 0.17 eV wider."]}, "run_times": {"this_property": ["r²SCAN+U single point, 24 runs (spin-polarised): from 25 s (28 atoms, 64 k-points) to 4.9 min (56 atoms, 45 k-points) on 16 vCPUs, summing to 33 min.", "UppASD, classical Heisenberg Monte Carlo temperature scan with the model's ground state (3 spins and 23 couplings per cell, supercells of some thousands of spins): 52 s on 16 vCPUs (AMD EPYC).", "Together these used 9.0 vCPU-hours."]}}